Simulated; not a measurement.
{"material": "Ce(111) on MoB(110) (α-MoB structure)", "family": "metal films on borides", "design": {"metal": "Ce(111)", "substrate": "MoB(110)"}, "interface": "Ce(111) on MoB(110) (α-MoB structure)", "metal_structure": "fcc", "model": "A clean film on a clean face, at 0 K. It is strained to a common cell with at least six of its atoms to a layer, and never to a smaller one or a multiple of that, even where the two lattices match, so it usually meets the face at many different sites. The work of adhesion is the work to part them, or twice the metal's surface energy if that is less. The contact angle follows from it by the Young–Dupré equation.", "method": "r²SCAN+rVV10 with PAW at 450 eV, in the DFT code. The learned potential PET-MAD searched for the face's reconstruction and the film's placing, and DFT relaxed the lowest that it found, with the ceramic's lower half held and the film's outer layers rigid. There is no dipole correction. Each material's crystal and surface energy, and an insulator's band edges, were calculated once beforehand, and aren't among this design's timed runs.", "check_against_measurements": {"summary": "The work of adhesion was compared with published wetting, mostly read at second hand (Samsonov 1973, Passerone 2006 and 2007, and others). Nearly all is of liquid drops, whose works were divided by 0.78, the median ratio of the liquids' measured tensions to the calculated surface energies. On 18 pairs, changes were 1.21 J/m² off, against 1.36 for predicting none. All 18 were calculated to wet fully, though 13 were measured at over 90°, perhaps on oxidised faces. Each value is then twice the metal's surface energy, whatever the substrate. With one disputed pair, Cu on TiB₂, the method is no better than predicting no change. The height is unchecked. Those pairs are all on TiB₂, ZrB₂ and HfB₂, so the other borides are unchecked, as are films of Sb, Bi and compounds.", "properties": {"work of adhesion": {"bar": "missed, with an error in a change of 1.21 J/m² where at most 0.45 was allowed, and 55% of signs right where 80% were needed", "least_change_taken_as_resolved": "1.3 J/m²"}}}, "caution": "Some of these results are doubtful; see the notes after them.", "work_of_adhesion_J_per_m2": 2.87, "work_to_part_J_per_m2": 3.46, "work_to_part_before_sides_relax_J_per_m2": 4.27, "work_to_part_by_PET_MAD_J_per_m2": 3.32, "given_back_as_sides_relax_J_per_m2": {"film": 0.59, "ceramic": 0.22}, "contact_angle_degrees": 0, "metal_surface_energy_J_per_m2": 1.44, "ceramic_surface_energy_mean_of_both_faces_J_per_m2": 3.14, "first_layer_above_highest_ceramic_atom_angstrom": 2.07, "first_layer_to_nearest_ceramic_atom": {"Ce–Mo": {"least_angstrom": 2.94, "mean_angstrom": 3.07, "film_atoms": 8, "film_atoms_near_the_least": 8, "near_means_within_angstrom": 0.35}, "Ce–B": {"least_angstrom": 2.55, "mean_angstrom": 2.66, "film_atoms": 8, "film_atoms_near_the_least": 8, "near_means_within_angstrom": 0.35}}, "in_the_top_angstrom_of_a_cell_of_the_bare_face": "4 B and 2 Mo", "area_angstrom2": 74.5, "film_principal_strains": [0.0622, -0.0517], "angle_as_laid_between_film_shortest_in_plane_bond_and_face_shortest_repeat_degrees": 19.3, "k_mesh": [3, 3, 1], "crystals": ["MoB is indexed in I41/amd, with a = 3.111 Å, c = 16.931 Å, as DFT relaxed it. It started from the Crystallography Open Database's entry 9008953, which PET-MAD relaxed first."], "structure_relaxed_by_PET_MAD": {"cell_angstrom": [[-7.64, -4.259, 0.0], [2.214, -8.517, 0.0], [0.0, 0.0, 28.873]], "elements": ["Mo", "Mo", "Mo", "Mo", "B", "B", "B", "B", "Mo", "Mo", "Mo", "Mo", "B", "B", "B", "B", "Mo", "Mo", "Mo", "Mo", "B", "B", "B", "B", "Mo", "Mo", "Mo", "Mo", "B", "B", "B", "B", "Mo", "Mo", "Mo", "Mo", "B", "B", "B", "B", "Mo", "Mo", "Mo", "Mo", "B", "B", "B", "B", "Mo", "Mo", "Mo", "Mo", "B", "B", "B", "B", "Mo", "Mo", "Mo", "Mo", "B", "B", "B", "B", "Ce", "Ce", "Ce", "Ce", "Ce", "Ce", "Ce", "Ce", "Ce", "Ce", "Ce", "Ce", "Ce", "Ce", "Ce", "Ce", "Ce", "Ce", "Ce", "Ce", "Ce", "Ce", "Ce", "Ce", "Ce", "Ce", "Ce", "Ce", "Ce", "Ce", "Ce", "Ce"], "positions_angstrom": [[-2.713, -9.8, 5.65], [-3.82, -5.542, 5.65], [-2.713, -2.976, 5.649], [-1.606, -7.235, 5.649], [-0.396, -9.177, 5.5], [-1.502, -4.918, 5.5], [-5.03, -3.6, 5.5], [-3.923, -7.859, 5.5], [-4.807, -11.476, 6.621], [-5.914, -7.217, 6.621], [-0.62, -1.301, 6.621], [0.487, -5.56, 6.621], [-0.584, -3.583, 6.202], [0.523, -7.842, 6.202], [-4.84, -9.194, 6.207], [-5.947, -4.935, 6.207], [-4.369, -3.427, 7.715], [-3.262, -7.685, 7.715], [-1.057, -9.35, 7.715], [-2.164, -5.091, 7.715], [-1.995, -2.796, 7.713], [-0.888, -7.054, 7.713], [-3.433, -9.981, 7.712], [-4.539, -5.722, 7.712], [-5.387, -9.356, 8.771], [-6.494, -5.098, 8.771], [-0.039, -3.42, 8.771], [1.068, -7.679, 8.771], [-1.274, -1.468, 8.771], [-0.167, -5.726, 8.771], [-4.153, -11.309, 8.771], [-5.26, -7.05, 8.771], [-2.742, -9.811, 9.913], [-3.844, -5.55, 9.919], [-2.684, -2.966, 9.916], [-1.582, -7.228, 9.917], [-0.339, -9.181, 9.922], [-1.459, -4.923, 9.941], [-5.085, -3.599, 9.925], [-3.968, -7.855, 9.941], [-4.862, -11.481, 10.955], [-5.957, -7.223, 10.954], [-0.564, -1.298, 10.96], [0.534, -5.551, 10.95], [-0.734, -3.6, 10.981], [0.376, -7.86, 10.979], [-4.693, -9.178, 10.982], [-5.8, -4.919, 10.981], [-4.402, -3.406, 12.099], [-3.31, -7.678, 12.148], [-1.027, -9.374, 12.092], [-2.113, -5.1, 12.147], [-2.007, -2.793, 12.202], [-0.915, -7.059, 12.177], [-3.428, -9.988, 12.186], [-4.503, -5.718, 12.192], [-5.447, -9.371, 13.082], [-6.531, -5.104, 13.077], [0.021, -3.41, 13.084], [1.108, -7.678, 13.075], [-1.189, -1.469, 13.142], [-0.105, -5.758, 13.124], [-4.244, -11.312, 13.137], [-5.317, -7.026, 13.133], [-0.235, -5.044, 15.642], [-1.34, -7.584, 14.786], [-2.692, -2.806, 14.878], [-5.18, -7.648, 15.709], [-2.774, -9.919, 14.822], [-4.096, -5.242, 14.83], [-5.11, -11.34, 15.783], [-7.982, -5.724, 15.765], [-0.051, -3.251, 18.076], [-1.572, -6.297, 17.779], [0.322, -8.774, 17.813], [-4.419, -6.557, 18.135], [-2.66, -9.521, 17.559], [-3.186, -3.238, 17.557], [-5.893, -9.89, 18.14], [-4.017, -12.755, 18.067], [-0.102, -0.918, 20.706], [-1.458, -4.112, 20.706], [0.326, -6.774, 20.706], [-4.6, -4.645, 20.706], [-2.815, -7.306, 20.706], [-1.03, -9.968, 20.706], [-5.957, -7.839, 20.706], [-4.172, -10.5, 20.706], [0.184, -4.822, 23.373], [-1.173, -8.016, 23.373], [-1.601, -2.16, 23.373], [-4.314, -8.548, 23.373], [-2.529, -11.21, 23.373], [-2.958, -5.354, 23.373], [-5.671, -11.743, 23.373], [-6.1, -5.887, 23.373]]}, "structure_relaxed_by_DFT": {"cell_angstrom": [[-7.64, -4.259, 0.0], [2.214, -8.517, 0.0], [0.0, 0.0, 28.873]], "elements": ["Mo", "Mo", "Mo", "Mo", "B", "B", "B", "B", "Mo", "Mo", "Mo", "Mo", "B", "B", "B", "B", "Mo", "Mo", "Mo", "Mo", "B", "B", "B", "B", "Mo", "Mo", "Mo", "Mo", "B", "B", "B", "B", "Mo", "Mo", "Mo", "Mo", "B", "B", "B", "B", "Mo", "Mo", "Mo", "Mo", "B", "B", "B", "B", "Mo", "Mo", "Mo", "Mo", "B", "B", "B", "B", "Mo", "Mo", "Mo", "Mo", "B", "B", "B", "B", "Ce", "Ce", "Ce", "Ce", "Ce", "Ce", "Ce", "Ce", "Ce", "Ce", "Ce", "Ce", "Ce", "Ce", "Ce", "Ce", "Ce", "Ce", "Ce", "Ce", "Ce", "Ce", "Ce", "Ce", "Ce", "Ce", "Ce", "Ce", "Ce", "Ce", "Ce", "Ce"], "positions_angstrom": [[-2.713, -9.8, 5.65], [-3.82, -5.542, 5.65], [-2.713, -2.976, 5.649], [-1.606, -7.235, 5.649], [-0.396, -9.177, 5.5], [-1.502, -4.918, 5.5], [-5.03, -3.6, 5.5], [-3.923, -7.859, 5.5], [-4.807, -11.476, 6.621], [-5.914, -7.217, 6.621], [-0.62, -1.301, 6.621], [0.487, -5.56, 6.621], [-0.584, -3.583, 6.202], [0.523, -7.842, 6.202], [-4.84, -9.194, 6.207], [-5.947, -4.935, 6.207], [-4.369, -3.427, 7.715], [-3.262, -7.685, 7.715], [-1.057, -9.35, 7.715], [-2.164, -5.091, 7.715], [-1.995, -2.796, 7.713], [-0.888, -7.054, 7.713], [-3.433, -9.981, 7.712], [-4.539, -5.722, 7.712], [-5.387, -9.356, 8.771], [-6.494, -5.098, 8.771], [-0.039, -3.42, 8.771], [1.068, -7.679, 8.771], [-1.274, -1.468, 8.771], [-0.167, -5.726, 8.771], [-4.153, -11.309, 8.771], [-5.26, -7.05, 8.771], [-2.743, -9.805, 9.904], [-3.839, -5.542, 9.909], [-2.687, -2.972, 9.904], [-1.588, -7.236, 9.911], [-0.342, -9.18, 9.907], [-1.459, -4.924, 9.929], [-5.089, -3.596, 9.905], [-3.97, -7.854, 9.928], [-4.857, -11.477, 10.953], [-5.948, -7.218, 10.943], [-0.575, -1.302, 10.956], [0.516, -5.559, 10.956], [-0.727, -3.6, 10.97], [0.366, -7.859, 10.977], [-4.704, -9.181, 10.967], [-5.801, -4.921, 10.969], [-4.419, -3.383, 12.064], [-3.326, -7.674, 12.122], [-1.02, -9.398, 12.068], [-2.108, -5.104, 12.123], [-1.986, -2.805, 12.17], [-0.938, -7.082, 12.186], [-3.444, -9.978, 12.177], [-4.499, -5.701, 12.172], [-5.473, -9.36, 13.066], [-6.535, -5.102, 13.055], [0.043, -3.425, 13.082], [1.103, -7.683, 13.059], [-1.213, -1.465, 13.142], [-0.162, -5.784, 13.16], [-4.224, -11.323, 13.139], [-5.285, -7.014, 13.125], [-0.423, -4.897, 15.585], [-1.314, -7.676, 14.828], [-2.657, -2.764, 14.789], [-4.997, -7.743, 15.586], [-2.822, -9.995, 14.82], [-4.15, -5.116, 14.814], [-5.213, -11.311, 15.726], [-7.961, -5.859, 15.727], [-0.042, -3.288, 18.026], [-1.393, -6.416, 17.962], [0.472, -8.757, 18.049], [-4.552, -6.681, 18.126], [-2.715, -9.596, 18.153], [-3.176, -3.423, 18.214], [-5.743, -9.912, 18.096], [-3.968, -12.849, 18.024], [0.137, -0.642, 20.65], [-1.22, -3.836, 20.65], [0.565, -6.498, 20.65], [-4.361, -4.368, 20.65], [-2.576, -7.03, 20.65], [-0.791, -9.692, 20.65], [-5.718, -7.562, 20.65], [-3.933, -10.224, 20.65], [0.422, -4.546, 23.318], [-0.934, -7.74, 23.318], [-1.362, -1.884, 23.318], [-4.076, -8.272, 23.318], [-2.291, -10.934, 23.318], [-2.719, -5.078, 23.318], [-5.432, -11.466, 23.318], [-5.861, -5.61, 23.318]]}, "work_of_adhesion_is_capped": "The calculated work to part is larger than the metal's own work of cohesion, so the work of adhesion is the latter. The work to part is the interface's, and a margin of under about 0.1 J/m² doesn't settle which would break first.", "notes_on_the_results": {"warnings": ["The first layer's atoms have moved sideways against one another by 0.8 Å in rms, so that layer has turned or rearranged under the rest of the film, and the results are for that structure. In PET-MAD this placing takes 3.32 J/m² to part, against a median of 3.22 for all 16."]}, "run_times": ["search of a film's placings with PET-MAD (96 atoms): 99 s on 16 vCPUs (Intel Xeon).", "r²SCAN+rVV10 relaxation of a slab, 5 runs (32 to 96 atoms): 2,860 to 5,590 s each on 16 vCPUs (AMD EPYC, Intel Xeon).", "r²SCAN+rVV10 relaxation of a slab, 2 runs (64 atoms): 60 to 91 s each on 16 vCPUs (AMD EPYC, Intel Xeon)."]}